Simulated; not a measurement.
{"formula": "AgBi2SnSe4", "space_group": "P2/m", "property": "optical response and colour of a metal", "method": {"name": "r²SCAN+rVV10", "program": "dft", "known_error": "In our tests on 21 metals, its reflectance near 633 nm missed the measured one by 4 percentage points in the median, but by 19 to 28 in copper, TiN and AuAl₂, and in an earlier test by 38 in VN."}, "notes": ["The spectrum is that of independent particles, without local fields or spin–orbit coupling. The free electrons' damping isn't calculated, but taken as 0.1 eV. The transitions between bands are smeared by 0.1 eV, and their lifetimes, which would smooth peaks and dips, are left out.", "A reflectance is a flat surface's at normal incidence, and the colour is that of its mirror reflection in daylight. They and ε are means over polarisations. The film is free-standing and has that mean ε, and the sunlight is AM1.5G. The sphere is far smaller than the wavelength, and a value for a range is a mean over photon energy.", "The lowest plasmon is taken as the first energy at which ε₁ rises through zero with an ε₂ under 2, or under 5 if that zero is sharp. The strongest peak of energy loss can lie far higher. Over 8 eV ε₁ often grazes zero, so the plasmon can be many eV wide, and another zero could have counted. Its energy hasn't been tested against measurement."], "structure": {"cell": {"a": 7.058, "b": 4.449, "c": 7.121, "beta": 112.37}, "sites": [["Ag", "1a", 0, 0, 0], ["Bi", "1e", 0.5, 0.5, 0], ["Bi", "1g", 0.5, 0, 0.5], ["Sn", "1f", 0, 0.5, 0.5], ["Se", "2m", 0.2466, 0, 0.7517], ["Se", "2n", 0.2424, 0.5, 0.2423]], "relaxed_in": "r²SCAN+rVV10", "starting_structure": "a calculated one from the Alexandria database"}, "values": {"unscreened_plasma_energy_of_free_electrons_eV": 3.89, "least_unscreened_plasma_energy_over_polarisations_eV": 3.06, "polarisation_of_plasmon_and_onset": "in the direction in which the crystal conducts best", "lowest_plasmon_eV": 15.76, "interband_onset_eV": null, "reflectance_percent": {"450 nm": 62, "550 nm": 59, "633 nm": 57, "650 nm": 56}, "permittivity_at_633_nm": {"ε1": 13, "ε2": 31}, "interband_ε2": {"0.5 eV": 39, "0.75 eV": 16, "1 eV": 11, "1.25 eV": 14, "1.5 eV": 22, "2 eV": 31, "3 eV": 21, "5 eV": 3.4}, "colour_CIELAB": {"L*": 81, "a*": -1, "b*": -3, "C*": 3}, "sunlight_absorbed_by_an_opaque_piece_percent": 43, "daylight_through_a_10_nm_film_percent": 13, "width_of_hyperbolic_range_eV": 0.12, "absorption_of_a_small_sphere_in_water_um2_per_um3": {"400 to 700 nm": 9.2, "700 to 1350 nm": 4.2}, "mean_interband_ε2_from_800_to_2500_nm": 17}, "ground_state": {"method": "r²SCAN+rVV10", "program": "dft", "energy_above_hull_meV_per_atom": 101, "magnetic_order": "none"}, "notes_on_the_results": {"notes": ["The free electrons' plasma energy is 3.89 eV (5.1 along b, 3.2 along c and 3.1 perpendicular to the bc plane). The plasmon is given for light polarised in the direction in which the crystal conducts best. That polarisation's ε₁ first rises through zero at 1.24 eV, but with an ε₂ of 16 that is too damped to count as a plasmon. The lowest zero that is sharp, or has little loss, is the plasmon at 15.76 eV.", "Up to 8 eV, the mean ε₂ of the transitions between bands has a local peak of 31 at 2.2 eV. For light polarised in the direction in which the crystal conducts best, the ε₂ of the transitions between bands is already over 1 at 0.3 eV, the lowest energy that is looked at, so no onset is given. A clear window, in which it stays under 1 just above the plasmon, is looked for only where the plasmon lies under 5 eV.", "At 633 nm, depending on the polarisation, the reflectance runs from 55 to 58%, a contrast of 3 points.", "The absorption of a small sphere of it in water has no strong, clear peak between 0.5 and 5 eV, but rises to 147 μm² per μm³ by 5 eV. The sphere's plasmon needs ε₁ near −3.5 and a small ε₂.", "From 0.90 eV to 1.02 eV the crystal is hyperbolic: ε₁ is negative for one polarisation and positive for another, and in both larger in size than ε₂. The loss matters least at 0.98 eV, where ε is −19 + 15i along b and 16 + 13i at 28° from a. Its lower end is set by the positive ε₁, and just beyond it ε is 14 + 14i at 31° from a. Its upper end is set by the negative ε₁, and just beyond it ε is −14 + 14i along b."]}, "run_times": {"this_property": ["r²SCAN+rVV10 single point with independent-particle optics (8 atoms, 288 k-points, 72-point k-mesh for the optics, 124 bands, k·p interpolation between the k-points): 38 s on 16 vCPUs (AMD EPYC)."]}}